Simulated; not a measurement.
{"material": "amorphous P₁₃S₆₃Se₂₄", "family": "infrared chalcogenide glasses", "design": {"base": "S", "second": "P", "second_percent": 13, "third": "Se", "third_percent": 24, "fourth": null, "fourth_percent": 0}, "nominal_atomic_percent": {"P": 13.0, "S": 63.0, "Se": 24.0}, "method": "One cell of this glass, which learned potentials quenched from the melt and DFT then relaxed. One cell's values scatter about the glass's. The melts were cooled under a load, which was chosen to bring six trial glasses near their measured densities. So fast a quench leaves more disorder than a real glass has, and the composition may really crystallise or unmix. VASP then calculated the cells in r²SCAN+rVV10 at one k-point, without spin. A cell counts as relaxed if no force is over 0.15 eV/Å. A learned potential proposes how the ions follow a strain or a field, and directions in which it slides are pinned. That can leave one cell's modulus a fifth too high. The moduli are Voigt's averages, an upper bound. Neighbours are counted within 0.4 Å of the sum of their covalent radii but not across four-membered rings, and their means are over the atoms. The mean bond length averages each kind of bond's median. The formation energy is from the elements' crystals and molecules, whose runs had their own cutoff and k-meshes, with no correction. The electrons' responses are plain r²SCAN's. The spectrum is of independent electrons on a finer mesh, with the empty bands raised by HSE06's shift. Tauc's line is fitted where α is 100,000 to 400,000 per cm. The index is at 1550 nm, from that spectrum alone. The index leaves out the defects' absorption, below the Tauc gap or under 0.25 eV in r²SCAN. A nearly gapless cell's index can be a fifth from the others'.", "check_against_measurements": {"summary": "Against measurements on chalcogenide films and glasses, this method's mean error, and its root-mean-square error in a change, were: density 3% low and 4% (32 cases, and 1 with no value); Young's modulus 14% low and 20% (32 cases); index 7% high and 11% (18 cases); dielectric constant κ 4% high and 24% (8 cases, and 2 with no value); Tauc gap 22% low and 29% (27 cases). Over amorphous materials of all sorts, they were 1% high and 2% for 50 bond lengths, and 1% high and 13% for 53 coordination numbers. Between like materials the Tauc gap did no better than predicting no change. There were too few cases to judge dielectric constant κ. No formation energy or thermal conductivity was compared.", "properties": {"density": {"bar": "met", "least_change_taken_as_resolved": "10%"}, "Young's modulus": {"bar": "missed, with an error in a change of 20%, against a bar of 13% and 44% for predicting no change", "least_change_taken_as_resolved": "22%"}, "refractive index": {"bar": "missed, with an error in a change of 11%, against a bar of 3.5% and 22% for predicting no change", "least_change_taken_as_resolved": "13%"}, "mean bond length": {"bar": "missed, with an error in a change of 2.7% among films, against a bar of 2% and 22% for predicting no change", "least_change_taken_as_resolved": "4%"}, "mean coordination number": {"bar": "missed, with an error in a change of 13% (15% among films), against a bar of 10% and 69% for predicting no change", "least_change_taken_as_resolved": "17%"}}, "failed": {"Tauc gap, between like materials": "an error in a change of 29%, against a bar of 9% and 24% for predicting no change"}}, "atoms_in_the_cell": {"P": 12, "S": 62, "Se": 24}, "density_g_per_cm3": 2.649, "youngs_modulus_gpa": 10.089, "mean_coordination": 2.122, "mean_bond_length_angstrom": 2.153, "formation_energy_ev_per_atom": 0.02, "bulk_modulus_gpa": 9.671, "shear_modulus_gpa": 3.804, "failures": [], "structure_from_the_learned_potential": {"cubic_cell_side_angstrom": 14.031, "positions_angstrom": {"P": [[10.456, 0.996, 6.616], [0.943, 11.643, 9.804], [7.567, 13.416, 5.89], [11.668, 4.181, 11.381], [2.26, 8.949, 9.183], [11.339, 6.791, 9.435], [8.539, 11.008, 12.731], [3.765, 1.247, 10.68], [10.538, 3.875, 2.718], [8.069, 9.304, 2.139], [4.855, 7.743, 10.288], [6.364, 2.047, 0.186]], "S": [[3.987, 13.666, 11.718], [4.044, 3.279, 2.147], [1.799, 2.073, 10.408], [6.397, 2.406, 12.126], [5.468, 3.914, 0.822], [0.828, 4.773, 13.534], [11.619, 1.069, 13.562], [3.49, 7.013, 0.161], [10.094, 7.71, 6.591], [10.552, 11.176, 13.322], [8.03, 4.816, 6.559], [3.621, 2.835, 7.813], [8.572, 9.448, 11.376], [10.122, 2.745, 11.107], [13.304, 8.919, 5.896], [11.651, 5.237, 3.535], [4.531, 3.039, 11.547], [2.253, 12.27, 8.52], [3.012, 10.876, 13.804], [3.185, 8.154, 1.873], [5.084, 0.58, 0.928], [2.215, 11.157, 4.917], [3.837, 10.077, 1.435], [10.44, 12.548, 8.82], [0.33, 13.033, 11.297], [7.358, 11.597, 6.521], [4.057, 11.61, 5.614], [13.303, 11.13, 8.6], [13.531, 8.032, 4.11], [1.542, 9.987, 10.932], [12.976, 9.047, 0.815], [11.047, 1.979, 2.514], [8.257, 7.315, 1.709], [0.248, 8.136, 13.531], [6.114, 3.945, 6.31], [10.419, 5.892, 11.121], [1.883, 2.528, 4.517], [11.679, 11.35, 9.866], [9.581, 7.628, 8.57], [8.17, 1.528, 0.623], [12.819, 4.164, 9.578], [10.973, 2.744, 6.056], [5.757, 0.369, 5.267], [6.181, 6.406, 9.96], [8.352, 0.803, 7.231], [5.062, 8.851, 12.082], [1.433, 12.223, 0.282], [8.535, 3.776, 3.549], [5.365, 7.378, 13.492], [10.366, 11.831, 1.207], [2.434, 7.392, 6.366], [13.976, 11.877, 12.985], [13.55, 6.268, 13.004], [11.297, 1.108, 11.528], [2.815, 7.115, 10.14], [13.611, 1.483, 13.926], [4.949, 12.874, 4.191], [1.579, 5.801, 7.362], [8.006, 12.8, 11.82], [12.843, 7.919, 9.762], [11.594, 5.086, 8.207], [8.408, 5.458, 4.687]], "Se": [[0.043, 5.159, 5.891], [8.813, 13.817, 4.013], [9.917, 4.584, 0.499], [6.384, 11.989, 10.516], [11.602, 0.447, 8.452], [3.127, 1.65, 0.95], [0.268, 13.62, 3.307], [4.603, 7.127, 6.428], [1.588, 2.102, 8.186], [1.414, 4.612, 4.078], [4.496, 9.579, 8.971], [7.875, 10.475, 9.45], [5.07, 5.297, 4.991], [13.877, 3.415, 0.977], [10.734, 13.249, 5.185], [4.679, 1.059, 8.601], [11.183, 9.588, 6.123], [6.597, 9.466, 3.595], [10.217, 10.09, 2.548], [13.845, 1.73, 3.974], [13.964, 9.734, 2.635], [10.255, 6.83, 0.655], [7.214, 10.727, 0.472], [0.648, 12.622, 5.464]]}}, "structure_relaxed_by_dft": {"cubic_cell_side_angstrom": 13.868, "positions_angstrom": {"P": [[10.371, 0.796, 6.669], [0.896, 11.6, 9.595], [7.425, 13.206, 5.91], [11.607, 4.208, 11.294], [2.197, 8.891, 8.964], [11.231, 6.74, 9.261], [8.345, 11.083, 12.599], [3.64, 1.277, 10.533], [10.479, 3.644, 2.746], [8.023, 9.222, 2.131], [4.768, 7.734, 10.164], [6.293, 1.928, 0.195]], "S": [[3.794, 13.506, 11.552], [4.056, 3.079, 2.275], [1.709, 2.132, 10.206], [6.295, 2.382, 11.984], [5.409, 3.76, 0.887], [1.039, 4.697, 13.416], [11.452, 1.194, 13.536], [3.589, 6.82, 0.177], [9.881, 7.637, 6.467], [10.344, 11.437, 13.163], [8.091, 4.671, 6.49], [3.606, 2.909, 7.702], [8.462, 9.536, 11.254], [9.987, 2.866, 11.055], [13.166, 8.74, 5.673], [11.606, 4.94, 3.647], [4.418, 3.03, 11.456], [2.211, 12.286, 8.358], [2.914, 10.89, 13.665], [3.034, 8.034, 1.815], [5.006, 0.43, 0.869], [2.052, 10.999, 4.813], [3.664, 9.927, 1.448], [10.388, 12.521, 9.361], [0.126, 12.904, 11.095], [7.145, 11.39, 6.561], [3.9, 11.434, 5.527], [13.146, 11.063, 8.305], [13.415, 7.905, 3.867], [1.5, 9.949, 10.714], [12.855, 8.943, 0.616], [10.95, 1.725, 2.622], [8.239, 7.226, 1.74], [0.36, 8.024, 13.23], [6.112, 3.883, 6.358], [10.457, 6.012, 11.091], [1.899, 2.399, 4.54], [11.578, 10.708, 9.483], [9.48, 7.638, 8.478], [8.111, 1.407, 0.607], [12.685, 4.166, 9.456], [10.948, 2.53, 6.126], [5.627, 0.345, 5.236], [6.089, 6.386, 9.896], [8.27, 0.702, 7.272], [4.961, 8.859, 11.954], [1.284, 12.13, 0.221], [8.422, 3.703, 3.418], [5.391, 7.419, 13.366], [10.18, 11.902, 1.28], [2.449, 7.336, 6.193], [13.677, 11.69, 12.735], [13.572, 6.142, 12.771], [11.107, 1.192, 11.512], [2.758, 7.089, 9.987], [13.486, 1.468, 13.767], [4.857, 12.689, 4.14], [1.556, 5.805, 7.272], [7.554, 12.813, 11.734], [12.807, 7.82, 9.411], [11.348, 4.964, 8.119], [8.4, 5.343, 4.627]], "Se": [[0.062, 5.113, 5.773], [8.69, 13.566, 4.057], [10.027, 4.473, 0.517], [6.084, 11.852, 10.332], [11.557, 0.279, 8.539], [3.065, 1.535, 1.035], [0.224, 13.469, 3.154], [4.604, 7.049, 6.258], [1.564, 2.183, 7.965], [1.519, 4.502, 4.055], [4.433, 9.509, 8.752], [7.736, 10.535, 9.276], [5.059, 5.111, 4.941], [0.109, 3.323, 1.037], [10.597, 12.91, 5.224], [4.63, 1.108, 8.49], [11.043, 9.42, 5.896], [6.579, 9.384, 3.618], [10.197, 9.999, 2.38], [13.665, 1.743, 3.855], [13.783, 9.664, 2.454], [10.335, 6.708, 0.851], [7.078, 10.664, 0.541], [0.496, 12.472, 5.328]]}}, "run_times": ["melt and quench on a learned NEP in LAMMPS, and an anneal on PET-MAD-S 1.6, 6 runs (98 to 105 atoms): 1,121 to 1,581 s each on 4 vCPUs (AMD EPYC).", "r²SCAN+rVV10 relaxation in VASP, 6 runs (98 to 105 atoms): 904 to 3,786 s each on 16 vCPUs (AMD EPYC, Intel Xeon).", "r²SCAN response to a field in VASP, with no result, 2 runs: 90 to 100 s each on 16 vCPUs (AMD EPYC).", "r²SCAN+rVV10 elastic constants in VASP, 6 runs (98 to 105 atoms): 814 to 1,979 s each on 16 vCPUs (AMD EPYC, Intel Xeon).", "HSE06 levels in VASP, 4 runs (98 to 105 atoms): 146 to 296 s each on 16 vCPUs (AMD EPYC, Intel Xeon).", "r²SCAN optical spectrum in VASP, 4 runs (98 to 105 atoms): 468 to 715 s each on 16 vCPUs (Intel Xeon).", "r²SCAN response to a field in VASP, 2 runs (98 atoms): 2,153 to 2,815 s each on 16 vCPUs (AMD EPYC).", "r²SCAN+rVV10 force constants in VASP, 2 runs (98 atoms): 542 to 834 s each on 16 vCPUs (AMD EPYC)."]}